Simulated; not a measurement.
{"formula": "CrPt9Zn2", "space_group": "P4/mmm", "property": "altermagnetism and spin splitting", "method": {"name": "r²SCAN", "program": "dft", "known_error": "Its classing of a given order agreed with a second analysis for all 137 antiferromagnets in our tests, so it is as sure as the calculated order and structure."}, "notes": ["In the calculated order, spins are opposed in half of the Cr–Cr pairs at 3.91 Å and in all at 5.53 Å. The real crystal's pattern can be another.", "The values leave out spin–orbit coupling.", "The remaining notes are on the crystal's structure and ground state.", "r²SCAN can give a metal moments that are too large, or that the real one lacks, and can choose the wrong order."], "values": {"is_altermagnet": false, "largest_spin_moment_within_a_sphere_μB": 2.96}, "structure": {"cell": {"a": 3.909, "c": 11.597}, "sites": [["Cr", "1a", 0, 0, 0], ["Pt", "1c", 0.5, 0.5, 0], ["Pt", "2e", 0, 0.5, 0.5], ["Pt", "2h", 0.5, 0.5, 0.3327], ["Pt", "4i", 0, 0.5, 0.1649], ["Zn", "2g", 0, 0, 0.3356]], "relaxed_in": "r²SCAN", "starting_structure": "a calculated one from the Alexandria database"}, "ground_state": {"method": "r²SCAN", "program": "dft", "energy_above_hull_meV_per_atom": 0, "magnetic_order": "antiferromagnetic"}, "notes_on_the_results": {"notes": ["It isn't an altermagnet, since a translation takes one spin's atoms to the other's, which makes the two spins' bands the same at every k-point. None of the orders that were searched is one."]}}